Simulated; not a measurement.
{"title": "The resistivity that dilute Sb adds to RuAl", "method": "Plane-wave PAW DFT in our DFT code, at 570 eV with a Fermi–Dirac smearing of 0.1 eV. In a small cell of 64 sites, r²SCAN relaxed each defect from one or more shaken starts with no symmetry, and the lowest end was searched for lower electronic and magnetic states in each functional but LAK, which is run without spin, and only where r²SCAN finds no moment. A moment that gains under 0.01 eV is dropped. That form, and up to two within 0.2 eV of it, were then relaxed with their symmetry held in a large cell of 216 sites at the crystal's own lattice, which chose between them. The resistivity is that of a lone defect in the infinite metal, to all orders in the large cell's self-consistent potential (on 4×4×4 k-points), and is averaged over its equivalent sites and orientations. One at.% is one defect for each 100 of the crystal's atoms. PBEsol, RPBE and LAK take the same structure, scaled to their own volume of the crystal. It's the cold, dilute limit, with no phonons, clusters or Kondo effect, and with no spin–orbit coupling unless that is named.", "our tests": "In our r²SCAN tests on about ten symmetric defects in six good metals, a denser mesh or a smearing of 0.04 eV changed the resistivity by at most 2%, and a cell of half the size by at most 4% (or 5% for one very weak scatterer). On 28 impurities' places, about twice as many fresh starts of the same kinds found nothing lower by more than about 0.01 eV, but other kinds of start often did. The functionals' spread is no bound on the error. Where H, B, C, N, O, F, P, S, Cl or Ar stands for a host atom, it was also searched from farther off that site. That found a lower form or pair at about one site in five, as their records say. Other guests had that search only in a few roomy hosts. About 600 of the searched sites also had a wider search in VASP, which led to a still lower form or pair at about 4% of them, so some of the rest probably have one too.", "lab check": "This method passed its lab check on elemental metals. The main method differed from the measured residual resistivities of 67 solutes and vacancies, in 12 elemental metals, by 30% on average, where our limit for passing is 35%. The 6 vacancies were off by a factor of 1.6 on average (5 too high), and the 12 solutes in cobalt by a factor of 1.6 on average (11 too low). The worst was a magnetic solute, too low by a factor of 4.9 in r²SCAN, but within a quarter in three other functionals. The main method differed from 6 less certain values, among them Ru's only two, by a factor of 2.3 on average. We found no measurement for Rh, Ir or a compound.", "host": {"formula": "RuAl", "structure": "CsCl type", "space group": "Pm-3m (221)", "a, b and c in r²SCAN, Å": [2.984, 2.984, 2.984]}, "defects": [{"defect": "Sb on the Ru site", "the added resistivity in the dilute limit, in µΩ·cm per at.%, as a mean over directions": {"r²SCAN": 8.26, "PBEsol": 8.44, "RPBE": 8.57, "LAK": 8.09}, "the methods' range, as % of their mean": 6, "that resistivity from the small cell, in r²SCAN": {"relaxed": 7.81, "with the host's atoms left on their sites": 9.63}, "the relaxed defect, in r²SCAN": {"nearest atoms' distances from it, Å (and those of their sites in the perfect crystal)": ["8 Al at 2.80 (2.58)", "6 Ru at 2.88 (2.98)"], "largest move of a host atom, Å": 0.22, "swelling of the crystal at a fixed number of sites, Å³, from the stress": 9.2, "Bader charge, e": -0.71, "host atoms' median Bader charges, e": {"Ru": -2.12, "Al": 2.12}}, "search": {"starts": 1}, "doubts": ["Some of these results are doubtful; see the notes after them."], "notes_on_the_results": {"doubts": ["Its r²SCAN energy of formation is about 0.3 eV lower than in the small cell, and so may not have converged.", "In r²SCAN it lies 0.4 eV above two separate defects, Sb on the Al site and Al on the Ru site, so it's probably only metastable against parting into those."]}}, {"defect": "Sb on the Al site", "the added resistivity in the dilute limit, in µΩ·cm per at.%, as a mean over directions": {"r²SCAN": 0.428, "PBEsol": 0.417, "RPBE": 0.43, "LAK": 0.451}, "the methods' range, as % of their mean": 8, "that resistivity from the small cell, in r²SCAN": {"relaxed": 0.472, "with the host's atoms left on their sites": 0.476}, "the relaxed defect, in r²SCAN": {"nearest atoms' distances from it, Å (and those of their sites in the perfect crystal)": ["8 Ru at 2.61 (2.58)", "6 Al at 3.04 (2.98)"], "largest move of a host atom, Å": 0.06, "swelling of the crystal at a fixed number of sites, Å³, from the stress": 6.4, "Bader charge, e": 0.44, "host atoms' median Bader charges, e": {"Ru": -2.12, "Al": 2.12}}, "search": {"starts": 1}}], "where it sits": {"about": "Each place's energy over the lowest one's, in eV, with any host atom that it replaces returned to the crystal. Vibrations are left out, and this doesn't say how much dissolves. The energies depend on the host's chemical potentials, and are given at the two outer bounds, where one of its own point defects costs nothing. A compound that forms a second phase first can stop an eV or more short of either. A functional is left out if those defects lack it, or if in it they would form by themselves. A place that is lowest at both bounds is lowest at any composition, and otherwise these don't settle it.", "at the bound that is rich in Ru": {"on the Ru site": {"r²SCAN": 2.35, "PBEsol": 2.69, "RPBE": 2.43}, "on the Al site": {"r²SCAN": 0.0, "PBEsol": 0.0, "RPBE": 0.0}}, "at the bound that is rich in Al": {"on the Ru site": {"r²SCAN": 0.45, "PBEsol": 0.42, "RPBE": 0.35}, "on the Al site": {"r²SCAN": 0.0, "PBEsol": 0.0, "RPBE": 0.0}}, "halfway between those": {"on the Ru site": {"r²SCAN": 1.4, "PBEsol": 1.55, "RPBE": 1.39}, "on the Al site": {"r²SCAN": 0.0, "PBEsol": 0.0, "RPBE": 0.0}}}, "series": ["The resistivity of Sb in place of an atom in conductors for wiring", "The resistivity of foreign atoms on the Ru site of RuAl", "The resistivity of foreign atoms on the Al site of RuAl"], "structures, in r²SCAN": {"crystal": {"primitive vectors, Å": [[2.9836, 0.0, 0.0], [0.0, 2.9836, 0.0], [0.0, 0.0, 2.9836]], "atoms, Å": ["Ru 0 0 0", "Al 1.4918 1.4918 1.4918"], "supercell, in primitive vectors": [[3, 3, 3], [-3, 3, -3], [-3, -3, 3]]}, "Sb on the Ru site": {"place in the crystal, Å": [0.0, 0.0, 0.0], "nearest atoms, from there": ["Sb 0 0 0", "Al 1.617 -1.617 -1.617", "Al -1.617 1.617 1.617", "Al 1.617 1.617 1.617", "Al 1.617 1.617 -1.617", "Al 1.617 -1.617 1.617", "Al -1.617 -1.617 -1.617", "Al -1.617 -1.617 1.617", "Al -1.617 1.617 -1.617", "Ru 2.882 0 0", "Ru -2.882 0 0", "Ru 0 0 2.882", "Ru 0 0 -2.882", "Ru 0 2.882 0", "Ru 0 -2.882 0", "Ru 0 2.993 -2.993", "Ru 0 -2.993 2.993", "Ru 0 -2.993 -2.993", "Ru 2.993 2.993 0", "Ru 2.993 -2.993 0", "Ru 2.993 0 2.993", "Ru 2.993 0 -2.993", "Ru -2.993 0 2.993", "Ru -2.993 2.993 0", "Ru 0 2.993 2.993", "Ru -2.993 -2.993 0", "Ru -2.993 0 -2.993"]}, "Sb on the Al site": {"place in the crystal, Å": [1.492, 1.492, 1.492], "nearest atoms, from there": ["Sb 0 0 0", "Ru 1.508 -1.508 -1.508", "Ru 1.508 1.508 -1.508", "Ru 1.508 -1.508 1.508", "Ru -1.508 -1.508 -1.508", "Ru -1.508 -1.508 1.508", "Ru -1.508 1.508 -1.508", "Ru -1.508 1.508 1.508", "Ru 1.508 1.508 1.508", "Al 3.042 0 0", "Al -3.042 0 0", "Al 0 0 3.042", "Al 0 0 -3.042", "Al 0 3.042 0", "Al 0 -3.042 0", "Al 0 2.99 -2.99", "Al 0 -2.99 2.99", "Al 0 -2.99 -2.99", "Al 2.99 2.99 0", "Al 2.99 -2.99 0", "Al 2.99 0 2.99", "Al 2.99 0 -2.99", "Al -2.99 0 2.99", "Al -2.99 2.99 0", "Al 0 2.99 2.99", "Al -2.99 -2.99 0", "Al -2.99 0 -2.99"]}}, "run_times": ["r²SCAN relaxation of the perfect crystal in our DFT code (2 atoms): 7 s on 8 vCPUs (AMD EPYC).", "r²SCAN relaxations from several starts, without symmetry, in our DFT code, 2 runs (64 atoms): 325 to 615 s each on 16 vCPUs (AMD EPYC, Intel Xeon).", "r²SCAN search for lower electronic states in our DFT code, 2 runs (64 atoms): 320 to 497 s each on 16 vCPUs (Intel Xeon 6975P-C, Intel Xeon Platinum 8488C).", "PBEsol stresses of the perfect crystal, for its volume, in our DFT code (2 atoms): 9 s on 8 vCPUs (AMD EPYC).", "PBEsol search for lower electronic states in our DFT code, 2 runs (64 atoms): 110 to 117 s each on 16 vCPUs (Intel Xeon, Intel Xeon 6975P-C).", "RPBE stresses of the perfect crystal, for its volume, in our DFT code (2 atoms): 11 s on 8 vCPUs (AMD EPYC).", "RPBE search for lower electronic states in our DFT code, 2 runs (64 atoms): 98 to 145 s each on 16 vCPUs (Intel Xeon 6975P-C).", "r²SCAN relaxation in our DFT code, 2 runs (216 atoms): 133 to 219 s each on 16 vCPUs (AMD EPYC 9755, Intel Xeon 6975P-C).", "r²SCAN residual resistivity in our DFT code, 6 runs (64 to 216 atoms): 33 to 637 s each on 16 vCPUs (AMD EPYC, Intel Xeon, Intel Xeon 6975P-C).", "PBEsol residual resistivity in our DFT code, 2 runs (216 atoms): 289 to 349 s each on 16 vCPUs (Intel Xeon 6975P-C).", "RPBE residual resistivity in our DFT code, 2 runs (216 atoms): 302 to 544 s each on 16 vCPUs (AMD EPYC 9755, Intel Xeon 6975P-C).", "LAK stresses of the perfect crystal, for its volume, in our DFT code (2 atoms): 10 s on 8 vCPUs (AMD EPYC).", "LAK residual resistivity in our DFT code, 2 runs (216 atoms): 356 to 693 s each on 16 vCPUs (Intel Xeon, Intel Xeon 6975P-C).", "r²SCAN single point on the perfect supercell in our DFT code, 2 runs (64 to 216 atoms): 7 to 30 s each on 16 vCPUs (AMD EPYC).", "PBEsol single point on the perfect supercell in our DFT code (216 atoms): 22 s on 16 vCPUs (AMD EPYC).", "RPBE single point on the perfect supercell in our DFT code (216 atoms): 27 s on 16 vCPUs (AMD EPYC).", "r²SCAN stresses of the perfect crystal, for its volume, in our DFT code (2 atoms): 10 s on 8 vCPUs (AMD EPYC)."]}